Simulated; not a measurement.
{"molecule": "Si(OMe)2(OtBu)", "what": "The cross section and rate for the ionisation of (tert-butoxo)dimethoxosilicon by electrons, with its polarisability, in the gas", "formula": "C6H15O3Si", "ligands": {"OMe": "methoxo", "OtBu": "tert-butoxo"}, "about": "Each species is calculated as one molecule in vacuum, in its lowest form found. Molecules are chosen to fill series, and some have never been made.", "series": ["The ions of Si(OtBu)X2, in the gas", "The ions of Si(OMe)2X, in the gas", "The ions of Si(OMe)ₙ(OtBu), in the gas", "The ions of Si(OMe)₃₋ₙ(OtBu)ₙ, in the gas"], "method": {"structure": "The lowest form found of the neutral, a doublet, from starts that the learned potential OrbMol-v2 proposed. It was relaxed in ωB97X-D3(BJ), in PySCF.", "cross_section": "The binary-encounter-Bethe (BEB) model of Kim and Rudd (Phys. Rev. A 50, 3954), a formula with no fitted constant, on the binding and kinetic energies of Hartree–Fock orbitals from PySCF 2.15.1. Those are in def2-TZVP. The level with the largest share (97%) of the orbital that ωB97X-D3(BJ)'s ion lacks is moved to ωB97M-V's vertical ionisation energy, as is any that lies above that, and the others keep Hartree–Fock's energies, which are often too deep. The rates depend strongly on those levels, so they're rougher than the peak. It's the total over all the ions that a collision gives, but leaves out excitation followed by autoionisation. Orbitals of like energies are listed together. Atoms beyond Ne have that basis uncontracted, and SBKJC core potentials, after Huo and Kim (Chem. Phys. Lett. 319, 576). Ionisation from those cores is left out.", "on_G₀W₀'s_levels": "The same sum, on ωB97X-D3(BJ)'s orbitals in that basis, with their binding energies from PySCF's G₀W₀ (density-fitted, by analytic continuation), and with no level moved. Each estimates a band of the photoelectron spectrum, without spin–orbit coupling, though beyond about 20 eV a real band often breaks up into satellites. Levels that DFT puts deeper than 40 eV only keep DFT's energies, and are marked so. A level's make-up is Löwdin's, in the free atoms' orbitals. Each spin has levels of its own, which only roughly stand for the ion's multiplets.", "dipole_and_polarisability": "ωB97M-V without its VV10 term, in PySCF, with all electrons in x2c-TZVPPall and diffuse functions. The polarisability is the electronic part alone, from the dipole in small static fields."}, "checks_against_measurements": ["On 13 measured peak cross sections of main-group molecules (etchants, CO2 and halides of Si, Ga, Ge and Sn), BEB on Hartree–Fock's levels is off by a mean of 1.54 Å² (20.6%), and it misses the limits that were set beforehand (20% in values, 50% in their differences, and 85% of those with the right sign). Its mean signed error is -9.8%, and its largest is 3.71 Å². Its differences between related molecules are 38% off, and 10 of the 11 that are clearly not zero have the right sign. On those 13, BEB on G₀W₀'s levels is off by 22.7%, and misses the limits too. On 7 more (alcohols, oxides of nitrogen and C2H2), which are too few to judge, the two are off by 12.5% and 20.6%, or 16.1% and 19.5% with a rough value for SiMe4.", "The rates, and the cross sections away from the peak, aren't checked.", "On 240 measured photoelectron bands up to 20 eV, of 50 small closed-shell molecules with no metal (matched in order), G₀W₀ is off by a mean of 0.24 eV (1.6%) and at most 1.0 eV, which passes the limit of 3% that was set beforehand. On 58 measured first bands of closed shells, many with heavy atoms, G₀W₀ is off by a mean of 0.15 eV (1.3%) and at most 0.5 eV, which passes the limit of 3% that was set beforehand. Radicals' aren't checked.", "On 16 measured polarisabilities (of hydrides, halides, three metallocenes and OsO4), ωB97M-V is off by a mean of 0.31 Å³ (3.6%), which passes the limit of 6% that was set beforehand, as do its trends. It had no case like this one, so this counts as unchecked."], "vertical_ionisation_energy_eV": {"ωB97M-V": 7.25, "PBE0-D3(BJ)": 7.38, "r²SCAN-D4": 7.3, "B2GP-PLYP-D3(BJ)": 7.29}, "Hartree–Fock_orbitals_[binding_eV,kinetic_eV,electrons]": [[8.8, 32.8, 1, "moved to the ionisation energy"], [11.9, 49.5, 2], [12.2, 50.3, 2], [12.3, 47.5, 2], [12.8, 47.2, 3], [13.0, 48.0, 2], [13.5, 41.3, 1], [13.8, 36.8, 4], [13.9, 28.6, 1], [14.0, 31.9, 1], [14.5, 33.8, 2], [15.2, 31.6, 3], [15.4, 30.8, 1], [16.3, 40.2, 4], [16.9, 34.5, 5], [17.2, 35.8, 3], [17.7, 39.1, 3], [18.0, 41.4, 1], [19.0, 41.3, 2], [21.3, 42.0, 2], [25.1, 40.9, 4], [25.5, 35.2, 4], [29.0, 40.3, 2], [36.3, 70.1, 4], [37.1, 65.4, 2], [306.1, 436.0, 12], [559.0, 794.4, 6]], "BEB_cross_section_Å²": {"8 eV": 0.105, "10 eV": 0.388, "12 eV": 0.64, "15 eV": 2.05, "20 eV": 6.44, "30 eV": 13.9, "50 eV": 20.6, "70 eV": 22.5, "100 eV": 22.4, "200 eV": 18.3, "500 eV": 10.9, "1000 eV": 6.67}, "its_peak": {"eV": 82, "Å²": 22.7}, "BEB_rate_coefficient_for_Maxwellian_electrons_m³_per_s": {"kT = 2 eV": {"value": 5.4e-16, "with_the_methods'_highest_and_lowest_ionisation_energies": [5e-16, 5.4e-16]}, "kT = 3 eV": {"value": 3.7e-15, "with_the_methods'_highest_and_lowest_ionisation_energies": [3.6e-15, 3.7e-15]}, "kT = 5 eV": {"value": 2.4e-14, "with_the_methods'_highest_and_lowest_ionisation_energies": [2.4e-14, 2.4e-14]}, "kT = 10 eV": {"value": 1.4e-13, "with_the_methods'_highest_and_lowest_ionisation_energies": [1.4e-13, 1.4e-13]}}, "on_G₀W₀'s_levels": {"G₀W₀_levels_[binding_eV,kinetic_eV,electrons,make-up]": [[7.7, 35.8, 1, "30% O 2p, 30% Si 3p"], [10.6, 55.7, 2, "63% O 2p, 24% C 2p"], [10.9, 56.0, 2, "71% O 2p"], [11.1, 51.3, 2, "44% O 2p, 38% C 2p"], [11.6, 50.7, 3, "55% O 2p, 21% C 2p"], [11.9, 49.5, 2, "52% O 2p"], [12.3, 41.2, 1, "31% O 2p, 31% C 2p"], [12.8, 37.8, 4, "45% C 2p, 29% H 1s"], [13.2, 29.3, 2, "56% C 2p, 41% H 1s"], [13.7, 35.4, 2, "50% C 2p, 31% H 1s"], [14.2, 30.9, 4, "52% C 2p, 30% H 1s"], [15.2, 38.0, 4, "47% C 2p, 27% O 2p"], [15.6, 33.5, 7, "51% C 2p, 23% O 2p"], [15.8, 33.8, 1, "43% C 2p, 30% O 2p"], [16.4, 39.4, 4, "40% C 2p, 34% O 2p"], [17.4, 41.8, 2, "35% O 2p, 29% C 2p"], [19.2, 43.4, 2, "34% O 2p"], [22.4, 42.2, 4, "40% C 2s, 30% H 1s"], [22.6, 36.5, 4, "45% C 2s, 31% H 1s"], [25.1, 41.9, 2, "53% C 2s"], [30.7, 70.2, 4, "65% O 2s"], [31.4, 64.9, 2, "63% O 2s"], [280.1, 435.5, 12, "99% C 1s", "DFT's"], [522.7, 793.8, 6, "100% O 1s", "DFT's"]], "BEB_cross_section_Å²": {"8 eV": 0.029, "10 eV": 0.261, "12 eV": 0.787, "15 eV": 2.97, "20 eV": 8.47, "30 eV": 16.8, "50 eV": 24.0, "70 eV": 25.8, "100 eV": 25.4, "200 eV": 20.5, "500 eV": 12.2, "1000 eV": 7.4}, "its_peak": {"eV": 78, "Å²": 25.9}, "BEB_rate_coefficient_for_Maxwellian_electrons_m³_per_s": {"kT = 2 eV": 5.8e-16, "kT = 3 eV": 4.5e-15, "kT = 5 eV": 3.1e-14, "kT = 10 eV": 1.7e-13}, "agreement": "Its first level, at 7.73 eV, is 7% above ωB97M-V's vertical ionisation energy. Its peak is 14% above that on Hartree–Fock's levels, and its rate at kT = 3 eV is 24% above theirs."}, "in_ωB97M-V": {"dipole_moment_D": 0.55, "mean_polarisability_Å³": 17.4}, "atoms_in_ωB97X-D3(BJ)_Å": "Si 0.000 0.000 0.000; C -0.803 2.248 1.278; O 0.151 1.209 1.107; H -0.918 2.834 0.352; H -1.789 1.845 1.567; H -0.447 2.911 2.080; C -0.312 0.021 -2.692; O -0.346 0.701 -1.447; H -1.046 -0.802 -2.722; H 0.691 -0.393 -2.889; H -0.563 0.742 -3.485; C 1.473 -1.919 2.002; C 2.296 -1.346 0.846; C 3.223 -0.232 1.336; C 3.087 -2.450 0.146; O 1.424 -0.787 -0.156; H 2.134 -2.388 2.747; H 0.901 -1.124 2.506; H 0.768 -2.680 1.632; H 3.787 0.189 0.490; H 3.939 -0.623 2.077; H 2.637 0.575 1.800; H 3.638 -2.035 -0.711; H 2.406 -3.231 -0.225; H 3.808 -2.911 0.838", "run_times": ["ωB97X-D3(BJ) relaxations of a neutral species, with its vibrations, and its single points in four functionals and with spin–orbit coupling, and its ions at that structure, its Hartree–Fock orbitals and its dipole in small fields, in PySCF (25 atoms): 2,334 s on 8 vCPUs (AMD EPYC).", "ωB97X-D3(BJ) single points of a neutral and its cation, with the neutral's Hartree–Fock orbitals and G0W0 levels, in PySCF (25 atoms): 295 s on 8 vCPUs (AMD EPYC)."]}